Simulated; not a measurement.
{"material": "amorphous SiO₂/largely crystalline HfO₂ with an oxide layer of 50% Pm and 50% Zr, at 3.6×10¹⁴ cations/cm²", "family": "thinner and thicker dipole layers between amorphous silica and largely crystalline hafnia", "design": {"dopant": "Pm", "codopant": "Zr", "share": 50, "cations": 4}, "added_cations_1e14_per_cm2": {"Pm": 1.81, "Zr": 1.81}, "method": "Learned potentials made this structure. NEP89 quenched the two films, and PET-MAD relaxed them, and then, with every mass set to 25 u, melted the middle of the stack at 5000 K, held it at 3200 K for 4.5 ps, cooled it to 1400 K in 9 ps and then to 100 K, and relaxed it. r²SCAN in our DFT code at 500 eV (PAW, Γ point, dipole correction) then relaxed it for up to 12 steps, towards 0.12 eV/Å. Atoms tagged 0 stayed where the potentials put them, and those tagged 2 moved as one body. The undoped stacks' and crystalline oxides' values were calculated beforehand in our DFT code, with the same PAW files. A threshold shift is the vacuum step of a blank, which is the same stack with a layer of HfO₂, less this stack's. The learned potential is poor for open 4f shells, so it melted La in place of Pm, and only the DFT relaxation tells the two apart. There Pm is trivalent, with its 4f electrons held in the core, so their levels are left out of the gap. The blank's layer has as many cations as this one. What HSE06 adds to the blank is taken from a blank with eight. No cell was tested for whether bonds still join the silica to the hafnia.", "check_against_measurements": "At this dose the method failed its check. With La, Al and Y, mean shifts from the blank were 0.165 V off, where predicting no shift gives 0.166, though the three came out in the measured order. From the stack with no layer, which wasn't the check's zero, they were 0.05 V off. The measured values were interpolated or scaled from other doses, and the other elements and quantities are unchecked at this one. No measured shift was compared for Pm. No measured shift was compared for Zr.", "limits": "There is no silicon channel, gate metal or fixed charge, and the layer was put at the interface by hand. The potentials have no explicit long-range electrostatics. PET-MAD's energies favour large dipoles more than r²SCAN's do, so it probably exaggerates differences between layers. The slab's free faces can set its gap. The melt's height is fixed by an assumed volume for each oxide, which the added thickness mostly repeats.", "note": "This is one small glass. Its step scatters from glass to glass by 0.6 to 1.2 V, depending on the layer, so only the mean of many is a prediction. A state's shares are as our DFT code divides it among the atoms, and another division would give other shares.", "caution": "Some of these results are doubtful; see the notes after them.", "zero_of_the_shifts": "The blank only adds HfO₂ to HfO₂, which should shift nothing, yet its vacuum step lies 0.21 ± 0.05 V from that of the stack with no layer, for an unknown cause. So the zero of these shifts is unsure by about that much, and those from the blank were mostly more negative than the measured ones.", "threshold_shift_of_all_cells_V": {"mean": -0.258, "standard_error": 0.069, "cells": 127, "mean_from_the_stack_with_no_layer": -0.045}, "r2SCAN": {"vacuum_step_hafnia_less_silica_eV": -2.548, "slab_gap_eV": 4.106, "highest_filled_state_shares": {"Si": 0.02, "O": 0.95, "Hf": 0.01, "Pm": 0.01, "Zr": 0.0}, "lowest_empty_state_shares": {"Si": 0.0, "O": 0.39, "Hf": 0.4, "Pm": 0.0, "Zr": 0.21}, "threshold_shift_V": 0.576, "largest_force_left_eV_per_angstrom": 0.171, "dopants": {"Pm": {"effective_coordination_number": 3.74, "oxygen_bond_angstrom": 2.278, "share_of_its_oxygens_on_Si": 0.67, "share_of_its_oxygens_on_Hf": 0.56}, "Zr": {"effective_coordination_number": 6.03, "oxygen_bond_angstrom": 2.125, "share_of_its_oxygens_on_Si": 0.31, "share_of_its_oxygens_on_Hf": 0.85}}, "Si_O_Si_bridges": 41, "oxygens_on_one_Si": 15, "O_O_bonds": 0}, "structure_from_the_learned_potentials": {"cell_angstrom": [10.5, 10.5, 28.0], "elements": "Si O O O O O Si Si Si O O Si O O O O Si O Si O O Si Si O O O Si O O Si O O Si Si O Si O Si O O Si Si Si O O O O O Si O O O O O O O O O Si O O O Si O Si O Si O O O Si O Hf Hf Hf O O O O O O O O O O O O Hf Hf Hf O O Hf Hf Hf O Hf Hf O Hf Hf O O O O O Hf O O O Hf Hf O Hf O O O Hf O Hf O O O O O O O O Hf O O O O O O Hf Hf Hf O Hf O O O O Pm O O O O O Zr O Zr Pm O", "tags": "11100010111010010101100000010100011110001100100101010010101101101001010122221122211221111112112221212121112211112111221221111222221221212221112211111111111", "positions_angstrom": [[9.792, 6.437, 11.05], [9.072, 5.465, 9.95], [5.245, 9.703, 10.344], [1.648, 9.165, 5.712], [3.771, 7.743, 5.335], [7.476, 1.032, 5.976], [0.889, 5.159, 15.161], [8.667, 5.42, 8.389], [6.254, 8.088, 13.739], [5.964, 1.984, 15.513], [5.819, 3.994, 11.098], [5.131, 8.196, 6.122], [9.234, 10.111, 12.361], [7.151, 5.95, 8.269], [3.136, 3.356, 7.278], [7.399, 9.255, 13.942], [9.757, 3.975, 6.366], [8.957, 6.229, 12.406], [4.71, 3.02, 7.25], [4.145, 2.327, 11.264], [1.86, 4.298, 9.464], [0.182, 9.459, 6.328], [2.316, 7.725, 6.031], [6.136, 0.165, 7.998], [9.752, 8.157, 5.991], [8.655, 4.036, 7.555], [6.038, 0.501, 6.438], [3.356, 8.923, 12.283], [9.465, 2.635, 5.561], [1.716, 4.544, 11.074], [4.958, 1.707, 6.312], [1.26, 6.576, 5.612], [10.224, 6.617, 6.176], [4.522, 8.528, 11.228], [2.11, 3.917, 14.908], [5.486, 2.57, 10.321], [9.701, 0.071, 14.948], [5.891, 5.716, 7.28], [1.317, 1.88, 8.579], [0.708, 3.971, 7.083], [6.469, 10.452, 9.597], [4.412, 3.816, 11.974], [0.189, 0.71, 8.738], [9.818, 6.382, 7.748], [7.936, 1.406, 13.833], [0.458, 9.828, 7.904], [9.933, 0.17, 5.613], [6.598, 1.41, 10.336], [9.016, 1.282, 6.329], [1.151, 3.257, 11.863], [6.062, 6.858, 6.106], [10.354, 0.205, 10.227], [9.345, 1.273, 7.95], [4.539, 5.926, 8.171], [3.817, 7.597, 10.051], [2.402, 7.455, 7.641], [9.772, 8.049, 10.705], [9.585, 5.311, 5.438], [7.444, 2.438, 14.999], [3.227, 4.864, 11.642], [4.741, 8.423, 7.692], [5.763, 7.906, 12.165], [8.536, 10.382, 13.808], [5.104, 2.772, 8.794], [9.279, 9.599, 10.806], [5.697, 9.625, 5.615], [1.774, 3.389, 8.148], [0.822, 5.907, 11.256], [5.662, 4.224, 6.68], [6.859, 6.725, 14.403], [3.788, 7.325, 8.448], [7.886, 9.719, 9.959], [4.315, 4.513, 22.226], [7.815, 9.765, 22.244], [6.065, 1.848, 21.129], [7.815, 0.733, 20.851], [2.646, 7.36, 19.01], [9.591, 4.672, 18.74], [6.066, 8.471, 22.613], [4.316, 3.26, 20.641], [7.818, 8.515, 20.658], [5.985, 9.872, 18.819], [2.788, 1.328, 15.105], [6.063, 5.66, 22.658], [6.062, 0.414, 22.665], [10.321, 4.292, 14.213], [9.507, 7.45, 19.041], [5.886, 0.774, 17.28], [2.496, 0.836, 17.275], [6.106, 6.173, 17.287], [4.352, 4.752, 16.711], [4.315, 0.732, 20.844], [9.52, 6.241, 17.376], [2.581, 6.174, 17.265], [4.314, 9.767, 22.241], [0.814, 0.734, 20.844], [0.815, 4.514, 22.231], [4.279, 8.735, 18.553], [4.317, 8.512, 20.657], [9.659, 0.692, 16.981], [7.813, 4.512, 22.229], [7.495, 3.87, 14.328], [2.565, 0.417, 22.662], [0.763, 4.848, 16.837], [6.191, 2.124, 18.808], [2.554, 4.647, 18.645], [2.566, 7.103, 21.138], [9.561, 3.221, 22.604], [9.508, 2.117, 18.856], [0.773, 2.088, 16.935], [4.312, 3.61, 18.571], [0.844, 8.807, 18.586], [9.568, 8.473, 22.614], [7.793, 8.871, 18.553], [7.78, 7.479, 17.104], [2.581, 9.911, 18.818], [7.815, 5.988, 20.846], [9.564, 1.851, 21.133], [6.032, 7.342, 18.968], [9.566, 7.104, 21.139], [2.567, 5.661, 22.659], [2.435, 2.11, 18.985], [9.599, 9.915, 18.593], [9.931, 6.326, 15.344], [8.338, 2.362, 16.432], [2.566, 3.221, 22.596], [0.81, 3.261, 20.647], [9.566, 0.416, 22.665], [2.565, 1.85, 21.127], [7.814, 3.261, 20.644], [6.06, 4.684, 18.687], [9.565, 5.661, 22.659], [0.816, 5.986, 20.845], [0.847, 7.33, 17.287], [0.815, 8.511, 20.657], [0.773, 3.425, 18.484], [0.815, 9.768, 22.24], [6.066, 7.103, 21.137], [6.064, 3.219, 22.598], [8.486, 5.554, 14.145], [4.155, 2.182, 17.188], [7.818, 4.998, 16.902], [4.316, 5.986, 20.84], [2.565, 8.473, 22.611], [2.882, 8.675, 14.418], [4.291, 7.318, 17.03], [4.648, 3.679, 13.544], [4.969, 8.533, 14.6], [0.966, 10.04, 16.863], [4.237, 10.123, 16.929], [3.906, 3.07, 15.247], [7.689, 10.381, 17.025], [7.909, 3.509, 18.396], [0.799, 2.244, 13.779], [2.05, 6.39, 15.163]]}, "structure_after_r2SCAN": {"cell_angstrom": [10.5, 10.5, 28.0], "elements": "Si O O O O O Si Si Si O O Si O O O O Si O Si O O Si Si O O O Si O O Si O O Si Si O Si O Si O O Si Si Si O O O O O Si O O O O O O O O O Si O O O Si O Si O Si O O O Si O Hf Hf Hf O O O O O O O O O O O O Hf Hf Hf O O Hf Hf Hf O Hf Hf O Hf Hf O O O O O Hf O O O Hf Hf O Hf O O O Hf O Hf O O O O O O O O Hf O O O O O O Hf Hf Hf O Hf O O O O Pm O O O O O Zr O Zr Pm O", "tags": "11100010111010010101100000010100011110001100100101010010101101101001010122221122211221111112112221212121112211112111221221111222221221212221112211111111111", "positions_angstrom": [[9.647, 6.413, 11.066], [9.054, 5.406, 9.94], [5.241, 9.71, 10.351], [1.648, 9.165, 5.712], [3.771, 7.743, 5.335], [7.476, 1.032, 5.976], [0.523, 5.239, 14.773], [8.667, 5.42, 8.389], [6.171, 8.025, 13.664], [5.486, 2.076, 15.176], [5.771, 4.08, 11.015], [5.131, 8.196, 6.122], [9.055, 10.169, 12.199], [7.151, 5.95, 8.269], [3.136, 3.356, 7.278], [7.592, 8.827, 13.809], [9.757, 3.975, 6.366], [8.624, 6.247, 12.298], [4.71, 3.02, 7.25], [4.13, 2.401, 11.264], [1.757, 4.35, 9.428], [0.182, 9.459, 6.328], [2.316, 7.725, 6.031], [6.136, 0.165, 7.998], [9.752, 8.157, 5.991], [8.655, 4.036, 7.555], [6.038, 0.501, 6.438], [3.335, 8.989, 12.254], [9.465, 2.635, 5.561], [1.594, 4.541, 11.039], [4.958, 1.707, 6.312], [1.26, 6.576, 5.612], [10.224, 6.617, 6.176], [4.474, 8.544, 11.199], [1.757, 4.006, 14.553], [5.48, 2.6, 10.322], [9.399, 0.359, 14.643], [5.891, 5.716, 7.28], [1.317, 1.88, 8.579], [0.708, 3.971, 7.083], [6.446, 10.468, 9.584], [4.34, 3.949, 11.852], [0.189, 0.71, 8.738], [9.818, 6.382, 7.748], [7.198, 0.976, 13.645], [0.458, 9.828, 7.904], [9.933, 0.17, 5.613], [6.573, 1.416, 10.358], [9.016, 1.282, 6.329], [1.083, 3.206, 11.764], [6.062, 6.858, 6.106], [10.352, 0.159, 10.206], [9.345, 1.273, 7.95], [4.539, 5.926, 8.171], [3.776, 7.611, 10.041], [2.402, 7.455, 7.641], [9.707, 8.017, 10.696], [9.585, 5.311, 5.438], [6.987, 2.288, 14.583], [3.117, 4.938, 11.514], [4.741, 8.423, 7.692], [5.666, 7.824, 12.118], [8.282, 10.272, 13.608], [5.104, 2.772, 8.794], [9.224, 9.571, 10.7], [5.697, 9.625, 5.615], [1.774, 3.389, 8.148], [0.648, 5.847, 11.374], [5.662, 4.224, 6.68], [6.374, 6.546, 14.406], [3.788, 7.325, 8.448], [7.862, 9.697, 9.829], [3.882, 4.582, 21.789], [7.382, 9.835, 21.807], [5.631, 1.918, 20.692], [7.382, 0.803, 20.415], [2.266, 7.399, 18.584], [9.158, 4.735, 18.293], [5.633, 8.54, 22.176], [3.882, 3.329, 20.204], [7.385, 8.584, 20.222], [5.522, 9.952, 18.412], [2.386, 1.378, 14.758], [5.629, 5.73, 22.222], [5.628, 0.484, 22.228], [9.928, 4.248, 13.978], [9.088, 7.516, 18.628], [5.439, 0.824, 16.89], [2.046, 0.916, 16.894], [5.764, 6.291, 16.645], [3.958, 4.837, 16.302], [3.882, 0.802, 20.407], [9.159, 6.318, 16.956], [2.185, 6.214, 16.853], [3.881, 9.837, 21.804], [0.381, 0.803, 20.408], [0.381, 4.584, 21.794], [3.855, 8.772, 18.11], [3.884, 8.582, 20.22], [9.22, 0.808, 16.695], [7.38, 4.582, 21.792], [7.285, 3.584, 13.724], [2.131, 0.486, 22.225], [0.405, 4.93, 16.465], [5.762, 2.219, 18.393], [2.188, 4.679, 18.239], [2.133, 7.172, 20.701], [9.128, 3.29, 22.167], [9.09, 2.18, 18.43], [0.344, 2.201, 16.491], [4.003, 3.733, 18.154], [0.41, 8.885, 18.179], [9.134, 8.543, 22.178], [7.351, 8.929, 18.133], [7.438, 7.547, 16.687], [2.174, 9.957, 18.412], [7.382, 6.058, 20.409], [9.131, 1.921, 20.696], [5.593, 7.416, 18.446], [9.133, 7.174, 20.702], [2.133, 5.731, 22.222], [1.926, 2.133, 18.581], [9.146, 9.978, 18.249], [9.596, 6.362, 14.946], [7.842, 2.375, 16.049], [2.133, 3.291, 22.16], [0.377, 3.33, 20.21], [9.132, 0.486, 22.229], [2.132, 1.92, 20.69], [7.381, 3.331, 20.207], [5.752, 4.79, 18.12], [9.131, 5.731, 22.222], [0.383, 6.055, 20.408], [0.451, 7.406, 16.901], [0.382, 8.581, 20.22], [0.388, 3.508, 18.063], [0.381, 9.837, 21.803], [5.632, 7.173, 20.7], [5.63, 3.288, 22.161], [8.103, 5.374, 13.937], [3.712, 2.26, 16.856], [7.496, 5.038, 16.304], [3.883, 6.056, 20.403], [2.132, 8.543, 22.174], [2.964, 8.8, 14.378], [3.836, 7.433, 16.487], [4.522, 3.958, 13.438], [5.096, 8.823, 14.529], [0.498, 10.146, 16.537], [3.765, 10.181, 16.48], [3.537, 3.168, 14.909], [7.256, 10.436, 16.644], [7.503, 3.59, 17.901], [0.487, 2.24, 13.631], [1.694, 6.472, 14.81]]}, "notes_on_the_results": {"known_limit": "Where our DFT code holds a lanthanide's 4f shell in the core, it uses pslibrary's PAW files with an added f projector. That projector was set by agreement with VASP, so a repeat in VASP isn't wholly independent. "}, "run_times": ["melt and quench of 2 cells with the learned potential PET-MAD, 64 runs (155 atoms): 2,363 to 4,359 s each on 4 vCPUs (AMD EPYC, Intel Xeon).", "r²SCAN relaxation in our DFT code, 127 runs (155 atoms): 109 to 729 s each on 16 vCPUs (AMD EPYC, Intel Xeon).", "HSE06 single point in our DFT code, 4 runs (155 atoms): 402 to 594 s each on 16 vCPUs (AMD EPYC)."]}